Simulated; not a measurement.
{"formula": "BaMg4AgZn2", "space_group": "R-3m", "property": "relaxed structure and formation energy", "method": {"name": "r²SCAN", "program": "dft", "known_error": "On alloys and other crystals with few anions or none in our tests, it missed measured formation enthalpies by 0.05 eV per atom and volumes by 1.5% on average. Its competing phases and elements may have used any of our builds. Put on one zero, their energies agreed within 0.13 meV per atom in nine of ten, but about one magnetic run in fifty ended in another state."}, "notes": ["A learned potential took the relaxation's first steps, and DFT finished it. No distortion of lower symmetry was looked for, except any that an order of spins or orbitals brings, so the crystal may be unstable against one.", "The hull is built from a list of measured and predicted phases of these elements, in the same method. Most of those were relaxed by a learned potential and then loosely by DFT, which in a few left the potential's cell as it was.", "In our tests the cohesive energies of 22 transition metals missed by 0.4 eV per atom on average, and a compound carries its elements' errors in proportion.", "The states at the Fermi level are averaged over about 0.1 eV.", "A label such as Mg1 counts that element's sites, in the structure's order.", "The formation energy is relative to bcc Ba, hcp Mg, fcc Ag and hcp Zn.", "Our list of phases has no other structure of this formula, so none was compared."], "values": {"formation_energy_eV_per_atom": -0.088, "energy_above_hull_meV_per_atom": 93, "cohesive_energy_eV_per_atom": 1.92, "band_gap_eV": 0.0, "states_at_fermi_level_per_eV_per_atom": 0.43, "unenhanced_sommerfeld_coefficient_mJ_per_K2_per_mol_of_atoms": 1.01, "density_g_per_cm3": 4.05, "volume_Å3_per_atom": 24.28, "magnetic_order": "none", "dimensions_of_bonding": 3, "is_polar": false, "nearest_neighbours_Å": {"Mg–Ag": 2.67, "Mg–Zn": 2.73, "Ba–Mg": 3.66}, "neighbours": {"Ba": "6 Mg at 3.66 Å and 6 Zn at 3.96 Å", "Mg1": "3 Ag at 2.85 Å, 4 Zn (3 at 3.00 and 1 at 3.16 Å) and 6 Mg (3 at 3.21 and 3 at 3.27 Å)", "Mg2": "1 Ag at 2.67 Å, 3 Zn at 2.73 Å, 3 Mg at 3.21 Å and 3 Ba at 3.66 Å", "Ag": "8 Mg (2 at 2.67 and 6 at 2.85 Å) [cube]", "Zn": "7 Mg (3 at 2.73, 3 at 3.00 and 1 at 3.16 Å), 3 Ag at 3.50 Å and 3 Ba at 3.96 Å"}, "lowest_mixture_of_other_formulas": [{"formula": "BaMg9Ag2", "space_group": "I4_1/amd", "share_of_atoms": 0.6, "formation_energy_eV_per_atom": -0.14, "structure_is_from": "Alexandria"}, {"formula": "BaZn5", "space_group": "Cmcm", "share_of_atoms": 0.3, "formation_energy_eV_per_atom": -0.26, "structure_is_from": "the Materials Project"}, {"formula": "BaMg2Ag", "space_group": "Cmcm", "share_of_atoms": 0.1, "formation_energy_eV_per_atom": -0.19, "structure_is_from": "Alexandria"}], "energy_above_that_mixture_meV_per_atom": 93}, "structure": {"cell": {"a": 4.671, "c": 30.838}, "sites": [["Ba", "3a", 0, 0, 0], ["Mg", "6c", 0, 0, 0.1367], ["Mg", "6c", 0, 0, 0.4134], ["Ag", "3b", 0, 0, 0.5], ["Zn", "6c", 0, 0, 0.2392]], "relaxed_in": "r²SCAN", "before_relaxation": {"source": "a calculated one from the Alexandria database", "space_group": "R-3m", "cell": {"a": 4.713, "c": 30.762}, "sites": [["Ba", "3a", 0, 0, 0], ["Mg", "6c", 0, 0, 0.1361], ["Mg", "6c", 0, 0, 0.4122], ["Ag", "3b", 0, 0, 0.5], ["Zn", "6c", 0, 0, 0.2413]]}}, "notes_on_the_results": {"notes": ["No lower state came from starting with parallel or opposed spins."]}, "run_times": {"relaxation_and_ground_state": ["The learned potential PET-MAD, first guess at the structure, which DFT may not use (8 atoms): 12 s on 4 vCPUs (AMD EPYC).", "r²SCAN single point, 7 runs (8 atoms): from 7 s (256 k-points, light settings) to 15 s (242 k-points, spin-polarised, light settings) on 4 vCPUs (AMD EPYC), summing to 85 s.", "r²SCAN single point, 3 runs (16 atoms, spin-polarised, light settings): from 11 s (121 k-points) to 34 s (128 k-points) on 16 vCPUs (AMD EPYC), summing to 63 s.", "r²SCAN relaxation (8 atoms, 242 k-points, 5 steps): 9 s on 16 vCPUs (AMD EPYC).", "r²SCAN single point with band energies (8 atoms, 338 k-points, bands at 150 k-points): 9 s on 16 vCPUs (AMD EPYC).", "Together these used 28 vCPU-minutes."]}}